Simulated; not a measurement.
{"formula": "Sc2Se2S", "space_group": "Immm", "property": "dielectric response", "method": {"name": "r²SCAN perturbation theory, at 0 K", "program": "dft"}, "notes": ["In our tests on crystals that have gaps under 1.5 eV and no Pb or Bi, the electronic permittivity was up to 40% off.", "The indices and the reflectance, at normal incidence, hold well below the gap and above the vibrations, and the polarisability is by Clausius and Mossotti's relation. A single permittivity is a mean over directions, and the single index and the reflectance follow from the mean electronic permittivity. The principal indices are listed lowest first, and the birefringence is their spread.", "Tensors have x along a and y in the plane of a and b, and a Born tensor is that of the atom at its site's listed position, with a row for each direction of the field.", "The listed frequencies are harmonic, at Γ and transverse, with each degenerate set given once. Stability away from Γ wasn't calculated."], "caution": "Some of these results are doubtful; see the notes after them.", "values": {"static_permittivity": 20.9, "electronic_permittivity": 8.37, "ionic_permittivity": 12.5, "refractive_index": 2.89, "principal_refractive_indices": [2.748, 2.924, 3.001], "birefringence": 0.253, "reflectance_below_the_gap": 0.236, "electronic_polarisability_Å3_per_formula_unit": 19.7, "static_permittivity_tensor": [[24.8, 0, 0], [0, 23.1, 0], [0, 0, 14.7]], "electronic_permittivity_tensor": [[9.01, 0, 0], [0, 8.55, 0], [0, 0, 7.55]], "born_charges_e": [{"site": "Sc", "mean": 4.13, "tensor": [[4.46, 0, 0], [0, 4.36, 0], [0, 0, 3.57]]}, {"site": "Se", "mean": -2.59, "tensor": [[-2.31, 0, 0], [0, -3.83, 0], [0, 0, -1.63]]}, {"site": "S", "mean": -3.09, "tensor": [[-4.31, 0, 0], [0, -1.07, 0], [0, 0, -3.89]]}], "infrared_active_frequencies_cm-1": [132, 167, 200, 216, 232, 288], "permittivity_that_each_adds": [0.69, 2.21, 4.15, 1.14, 3.05, 1.25], "other_optical_frequencies_cm-1": [109, 117, 134, 175, 212, 295], "highest_polar_longitudinal_frequency_cm-1": 369}, "structure": {"cell": {"a": 3.731, "b": 5.397, "c": 11.519}, "sites": [["Sc", "4i", 0, 0, 0.1571], ["Se", "4j", 0.5, 0, 0.3235], ["S", "2b", 0, 0.5, 0.5]], "relaxed_in": "r²SCAN", "starting_structure": "a calculated one from the Alexandria database"}, "ground_state": {"method": "r²SCAN", "program": "dft", "energy_above_hull_meV_per_atom": 35, "magnetic_order": "none"}, "notes_on_the_results": {"notes": ["The k-mesh may be coarse for the vibrations. It wasn't refined further, since a small error in their forces would change the static permittivity by under 4%.", "The least direct gap is only 1.33 eV in r²SCAN, whose gaps are usually too narrow, so the electronic permittivity and the figures that grow with it may be too large. In our tests r²SCAN's ε∞ was 7% above measurement in GaAs, but 29% in Cu₂O, whose band edge has d states.", "Of the 12.5 that the ions add to the mean permittivity, 4.15 comes from the vibration at 200 cm⁻¹ (kinetic energy 61% Sc and 39% Se), 3.05 from that at 232 cm⁻¹ (79% S and 20% Sc) and 2.21 from that at 167 cm⁻¹ (48% Sc and 43% Se). The lowest vibration that adds 0.1 or more is at 132 cm⁻¹ (88% S), and adds 0.69. The polar vibrations' mean frequency, weighted by what each adds and taken over inverse squares, is 198 cm⁻¹.", "The lowest optical vibration's kinetic energy is 75% Se and 25% Sc, and the highest one's 92% Sc.", "The structure's symmetry forbids piezoelectricity.", "The remaining notes are on the crystal's structure and ground state.", "At its size, the gap in r²SCAN is typically 20 to 40% too narrow, by our tests, and can be under half the real one."], "on_the_method": {"known_error": "In our tests against measurements, in r²SCAN, electronic permittivities over 5, in transition metals' compounds, were typically 16% too high (12 crystals), and static ones from 20 to 40 were 16% off (20, mostly measured at room temperature)."}}, "run_times": {"this_property": ["r²SCAN DFPT Γ-point phonons, permittivity and Born charges with their ground state (5 atoms, 192 k-points, further k-points of its own for the field's response): 30 s on 16 vCPUs (AMD EPYC)."]}}